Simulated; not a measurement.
{"title": "A matched pair for the selective deposition of Ru: Ru(EtCp)₂, with AcOH as the inhibitor, on oxidised TiN and on SiOCH", "precursor": "Ru(EtCp)₂ [bis(ethylcyclopentadienyl)ruthenium]", "inhibitor": "AcOH [acetic acid]", "co-reactant": "H₂ [hydrogen]", "series": ["Selective deposition: Ru(EtCp)₂ [bis(ethylcyclopentadienyl)ruthenium], after AcOH [acetic acid], on two surfaces. The first is each member in turn, and the second is methylated amorphous SiO₂ (a model of SiOCH), with 2.8 Si–CH₃ and 1.4 OH per nm²", "Selective deposition: Ru(EtCp)₂ [bis(ethylcyclopentadienyl)ruthenium], after each inhibitor, on two surfaces. The first is TiN(111), with a full layer of O in the places of the next N, and H on one O in three, and the second is methylated amorphous SiO₂ (a model of SiOCH), with 2.8 Si–CH₃ and 1.4 OH per nm²"], "method": "Plane-wave PAW DFT, on periodic slabs. Learned potentials quenched any glass and proposed the poses and paths, and r²SCAN+rVV10 refined the lowest, so it gives the structures, bond lengths and charges. The other functionals' energies are single points on those structures, with hybrids only where the slab has a gap. A lower pose or path may exist, and only a few sorts of first reaction were searched. On a layer those were up to three sorts at what is left of the surface, and one attack on the inhibitor.", "known_errors": "Such calculations failed our test of whether they predict a measured selectivity. A kinetic rule, which we fixed beforehand, turned their energies into a call of growth on one surface, on the other, or with no selectivity. It was right for 22 of 50 published cases (44%), where always saying “no selectivity” is right for 25. Of the 25 selective cases it got 6 and had 3 backwards, and it called 9 of the other 25 selective. Where all the functionals agreed it was right for 19 of 38. On 24 further cases it got 11, as does that same guess. This tests the slabs, the energies and that rule together, and says nothing of any one energy's accuracy. The simpler comparisons of rates that are given here weren't tested themselves, and neither they nor the methods' agreement should be read as a forecast of whether or where a film grows. Each surface is one small, ideal patch, which is taken to stay as it is. A rate is that of the most reactive site that was found, however scarce, so a face with few such sites can seem as reactive as one with many. Steps, grain boundaries, dirt, later reactions, the precursor's decomposition in the gas and the growth of nuclei are left out, so a ratio of first steps' rates isn't a film's selectivity. This method's transition states missed our check against measurements: r²SCAN+rVV10 put 18 of 19, mostly of small molecules on silicon and metals, lower against the gas than experiments do, and was off by 0.38 eV on average (76% of their mean size, or 3.7 decades in a rate at 250 °C), and rev-vdW-DF2 by 0.30 eV (59%). A second check judged r²SCAN+rVV10's mean errors by pass marks that we fixed beforehand. Its measurements are mostly of small molecules, and its desorptions mostly of weakly bound ones, near 200 K. The 55 free-energy barriers to desorption from metals were 22% off, mostly too high, which passes, but is no better than guessing one value for all (rev-vdW-DF2 was 30% off, mostly too low, and misses). Without Au and Ag r²SCAN+rVV10's error is 32%, which would miss. The 31 on bare oxides and graphite were 18% off, which passes (rev-vdW-DF2 was 29% off, and misses). The 20 prefactors of desorption were 1.5 decades off, mostly too high, which only just passes, but is no better than guessing one value for all. The 16 free-energy barriers to a first reaction on metals were 26% off, mostly too low, which misses (rev-vdW-DF2 was 26% off, mostly too low, and misses). The 14 free-energy barriers to a layer's decomposition on metals were 51% off, mostly too high, which misses, and is no better than guessing one value for all (rev-vdW-DF2 was 50% off, and misses). The worst was four times too high, in a perfect layer that left its fragments no free site, and 3 more layers gave no value. The 10 chances that a precursor reacts at a collision were 4.2 decades off, too high in 8, which misses, and is no better than guessing one value for all (rev-vdW-DF2 was 4.0 decades off, too high in 8, and misses). About half of those references are our estimates from the dose that saturates a face, whereas the calculation is for its best site. The 12 chances that H₂ or CH₄ reacts at a collision with a metal were 1.6 decades off, too high in 12, which passes (rev-vdW-DF2 was 1.0 decades off, too high in 10, and passes). The 43 full layers' densities were 27% off, which misses. On metals the outcome was right for 42 of 43 molecules that react on heating, and 18 of 27 that leave whole, which misses. Another 5 of its slowest cases hadn't ended. No rate was checked for a precursor of Mo, Ru or Hf, on a native oxide, or for any precursor on a layer. Our oxidised TiN ends in a closed, ordered layer, in which each O is bonded to three Ti, with no terminal OH or open Ti. In r²SCAN+rVV10 at 250 °C, eight inhibitors reacted 3 to 26 decades more slowly on it than on our amorphous TiO₂, so a real, disordered oxide on TiN may be far more reactive. The SiOCH slab may not be in its lowest form. ", "definitions": "Energies are electronic ones, in eV, with no zero-point term. A binding energy, a top and a reaction energy count from the surface and the molecule apart, and are negative where they lie lower. A reaction's top is its highest saddle, or what stands in for one, and its products may lie higher still. Its barrier is that top above the whole molecule's bound state, as it's given. No barrier was searched between that state and the gas or a path's start, so the desorption barrier is taken as the binding's size. A reaction's values are those of the site where its path was followed, and its product may lie lower at another. A table of the fastest reaction's rates takes each method's own fastest at each temperature. But on a layer each reaction's way in from the gas was followed too, and gives the top where it's the harder step. A layer's loss counts from the intact layer, with any co-reactant apart. It's that of one of the better-held molecules, so a weaker one may go sooner, and the last ones later. A method that has no value for it is given r²SCAN+rVV10's in the fates. Those and the uptakes are a freshly dosed layer's, before any co-reactant. A star marks what is bound to the surface, and ·H a molecule or ligand that has taken up a hydrogen.", "rates": {"about": "Rates are by transition-state theory, from each named method's energies on r²SCAN+rVV10's structures, with a value for each temperature. The spread is the range of the methods' logarithms. rev-vdW-DF2 and optB88-vdW are close kin, so their agreement shows little. Gases are ideal, with their translation, rigid rotation, symmetry number and spin. Calculated vibrations are r²SCAN+rVV10's harmonic ones, of the whole molecule and of the surface's light atoms that it engages. A small imaginary one counts as real, and any under 50 cm⁻¹ is raised to that. Estimated vibrations come from a rule of ours, which turns a gas's rigid motions into soft vibrations and is fitted to calculated ones, so their prefactors are only typical ones. On 919 calculated states, most of them outside that fit, it misses the free energy's thermal part by 12% on average (about 13-fold in a rate at 280 °C), and by far more with bulky ligands, so it's shifted to match a like calculated state where there is one. For a bulky precursor that is bonded or reacting on an insulator's layer, that shift instead comes from fits of ours to how tightly its structure is held, made on about 4,000 calculated states. With each face left out in turn, they miss those states' thermal part by 5% on average (about threefold in a rate at 250 °C). They're less sure in the most crowded states, and at a top that is no saddle. Every site is taken to cover 0.2 nm², to match the calculated one, to ignore its neighbours and to trap each molecule that strikes it while it's empty. Desorption follows from that by detailed balance. “At once” marks a constant over kT/h, about 10¹³ s⁻¹, where this theory fails and no spread is given. A reaction's rate is how fast an unreacted site is converted for good, if that were its only reaction. A product can fall back until its by-product leaves, or until a further step uses it up, which is assumed to take a second. Only the time that a site spends unreacted is counted, so a rate can exceed that step's. A layer's group that leaves as a molecule counts as lost only once it's in the gas. The rate includes the wait for a molecule, so it can't exceed the collisions, and methods that all reach that limit may still differ on the barrier. Tunnelling, other conformers and a weakly bound molecule's free gliding are left out, so the spread isn't the whole error. These are single steps on an ideal face, and not rates of growth.", "celsius": [150, 250, 350], "pressures_Pa": {"precursor": 10, "inhibitor": 100, "co-reactant": 100}}, "surfaces": {"oxidised TiN": {"is": "TiN(111), with a full layer of O in the places of the next N, and H on one O in three", "note": "The full, ordered layer is an idealised ending.", "work_function_eV": {"r²SCAN+rVV10": 3.53}}, "SiOCH": {"is": "methylated amorphous SiO₂ (a model of SiOCH), with 2.8 Si–CH₃ and 1.4 OH per nm²", "note": "This is one patch of 1.5 nm² of one glass, whose sites differ from each other and from other patches'. It has strained small rings, and hollows about 5 Å deep. Its methyls are all on top, where a real low-k film also has them inside, and often pores.", "slab's_band_edges_from_the_vacuum_eV": {"r²SCAN+rVV10": {"highest_filled": -7.73, "lowest_empty": -1.43}, "HSE06-D3(BJ)": {"highest_filled": -8.57, "lowest_empty": -1.24}}}}, "precursor_on_the_clean_surfaces": {"SiOCH": {"cell": "1.45 nm², 109 atoms before the gas, 1×1 k-points and 540 eV", "whole_molecule": {"shortest_distances_Å": {"its C to the face's H": 2.1}, "bader_charge_of_the_bound_molecule_e": 0.03, "binding_energy_eV": {"r²SCAN+rVV10": -0.84, "rev-vdW-DF2": -0.77, "optB88-vdW": -1.1, "HSE06-D3(BJ)": -0.97, "ωB97M-V": -0.9, "spread": "0.33 eV (39%)"}, "vibrations": "calculated", "desorption": {"log10_prefactor_per_second_at_250_C": 17.3, "log10_rate_constant_per_second": {"r²SCAN+rVV10": [8.6, 10.3, 11.4], "rev-vdW-DF2": [9.3, 10.9, 11.9], "optB88-vdW": [5.5, 7.8, 9.3], "HSE06-D3(BJ)": [7.0, 9.0, 10.3], "ωB97M-V": [7.8, 9.6, 10.8], "spread": [3.8, 3.1, 2.6]}}}, "fastest_reaction_by_r²SCAN+rVV10_at_250_C": {"equation": "O–H* + Ru(EtCp)₂ → O–Ru(EtCp)* + EtCpH", "doubts": ["Some of these results are doubtful; see the notes after them."], "sort": "exchange of its EtCp with the face's O–H", "lengths_at_its_top_Å": {"O–H, parting": 1.24, "H–C, forming": 1.35, "Ru–O, forming": 2.17}, "barrier_eV": {"r²SCAN+rVV10": 2.02, "rev-vdW-DF2": 1.98, "optB88-vdW": 1.91, "HSE06-D3(BJ)": 2.21, "ωB97M-V": 2.35, "spread": "0.44 eV (22%)"}, "top_eV": {"r²SCAN+rVV10": 1.18, "rev-vdW-DF2": 1.2, "optB88-vdW": 0.81, "HSE06-D3(BJ)": 1.24, "ωB97M-V": 1.44, "spread": "0.63 eV (53%)"}, "reaction_energy_with_the_by_product_in_the_gas_eV": {"r²SCAN+rVV10": 1.98, "rev-vdW-DF2": 1.89, "optB88-vdW": 1.57, "HSE06-D3(BJ)": 1.96, "ωB97M-V": 2.02, "spread": "0.45 eV (23%)"}, "desorption_barrier_of_the_by_product_eV": {"r²SCAN+rVV10": 1.73, "rev-vdW-DF2": 1.62, "optB88-vdW": 1.71, "HSE06-D3(BJ)": 1.57, "ωB97M-V": 1.57, "spread": "0.16 eV (9%)"}, "vibrations": "calculated", "log10_prefactor_per_second_at_250_C": 12.2, "notes_on_the_results": {"doubts": ["A stretch of its way has no located saddle, and a higher one may lie there."]}}, "log10_rate_of_the_fastest_reaction_per_site_per_second": {"r²SCAN+rVV10": [-18.6, -14.5, -11.5], "rev-vdW-DF2": [-17.8, -13.6, -10.9], "optB88-vdW": [-13.9, -10.6, -8.3], "HSE06-D3(BJ)": [-18.7, -14.3, -11.4], "ωB97M-V": [-19.5, -15.1, -12.5], "spread": [5.6, 4.5, 4.2]}}}, "inhibitor_on_the_clean_surfaces": {"oxidised TiN": {"cell": "0.93 nm², 112 atoms before the gas, 3×3 k-points and 540 eV", "whole_molecule": {"shortest_distances_Å": {"its H to the face's O": 1.59, "its O to the face's H": 1.67}, "its_most_stretched_bond": "O–H, by 4%", "bader_charge_of_the_bound_molecule_e": -0.01, "binding_energy_eV": {"r²SCAN+rVV10": -0.96, "rev-vdW-DF2": -0.89, "optB88-vdW": -0.97, "spread": "0.08 eV (8%)"}, "vibrations": "calculated", "desorption": {"log10_prefactor_per_second_at_250_C": 17.2, "log10_rate_constant_per_second": {"r²SCAN+rVV10": [6.5, 8.6, 10.0], "rev-vdW-DF2": [7.5, 9.4, 10.6], "optB88-vdW": [6.4, 8.5, 9.9], "spread": [1.1, 0.9, 0.7]}}}, "fastest_reaction_by_r²SCAN+rVV10_at_250_C": {"equation": "OH* + AcOH → OAc* + H₂O", "doubts": ["Some of these results are doubtful; see the notes after them."], "sort": "condensation of its O–H with the face's O–H group", "lengths_at_its_top_Å": {"O–H, parting": 1.47, "H–O, forming": 1.0, "Ti–O, forming": 2.06}, "barrier_eV": {"r²SCAN+rVV10": 2.55, "rev-vdW-DF2": 2.56, "optB88-vdW": 2.54, "spread": "0.02 eV (1%)"}, "reaction_energy_with_the_by_product_in_the_gas_eV": {"r²SCAN+rVV10": 0.18, "rev-vdW-DF2": 0.19, "optB88-vdW": 0.11, "spread": "0.08 eV (44%)"}, "desorption_barrier_of_the_by_product_eV": {"r²SCAN+rVV10": 0.81, "rev-vdW-DF2": 0.74, "optB88-vdW": 0.77, "spread": "0.07 eV (9%)"}, "vibrations": "calculated", "log10_prefactor_per_second_at_250_C": 12.2, "notes_on_the_results": {"doubts": ["Another proposed path, which might be lower, came to nothing in DFT.", "Its saddle is very loose, or another motion's."]}}, "log10_rate_of_the_fastest_reaction_per_site_per_second": {"r²SCAN+rVV10": [-19.4, -15.6, -13.1], "rev-vdW-DF2": [-20.5, -16.5, -13.8], "optB88-vdW": [-19.3, -15.5, -13.0], "spread": [1.2, 1.0, 0.8]}}, "SiOCH": {"cell": "1.45 nm², 109 atoms before the gas, 1×1 k-points and 540 eV", "doubts": ["Some of these results are doubtful; see the notes after them."], "whole_molecule": {"shortest_distances_Å": {"its O to the face's H": 1.76, "its H to the face's O": 1.98}, "bader_charge_of_the_bound_molecule_e": 0.01, "binding_energy_eV": {"r²SCAN+rVV10": -0.85, "rev-vdW-DF2": -0.79, "optB88-vdW": -0.95, "HSE06-D3(BJ)": -0.86, "ωB97M-V": -0.85, "spread": "0.16 eV (19%)"}, "vibrations": "calculated", "desorption": {"log10_prefactor_per_second_at_250_C": 17.1, "log10_rate_constant_per_second": {"r²SCAN+rVV10": [8.2, 9.9, 11.1], "rev-vdW-DF2": [8.9, 10.5, 11.5], "optB88-vdW": [7.0, 8.9, 10.2], "HSE06-D3(BJ)": [8.1, 9.9, 11.0], "ωB97M-V": [8.2, 9.9, 11.1], "spread": [1.9, 1.6, 1.3]}}}, "fastest_reaction_by_r²SCAN+rVV10_at_250_C": {"equation": "OH* + AcOH → OAc* + H₂O", "sort": "condensation of its O–H with the face's O–H group", "lengths_at_its_top_Å": {"O–H, parting": 1.18, "Si–O, parting": 1.8, "H–O, forming": 1.21, "Si–O, forming": 1.83}, "barrier_eV": {"r²SCAN+rVV10": 0.83, "rev-vdW-DF2": 0.84, "optB88-vdW": 0.92, "HSE06-D3(BJ)": 0.91, "ωB97M-V": 0.94, "spread": "0.11 eV (13%)"}, "reaction_energy_with_the_by_product_in_the_gas_eV": {"r²SCAN+rVV10": 0.08, "rev-vdW-DF2": 0.09, "optB88-vdW": 0.02, "HSE06-D3(BJ)": 0.06, "ωB97M-V": 0.04, "spread": "0.07 eV"}, "desorption_barrier_of_the_by_product_eV": {"r²SCAN+rVV10": 0.4, "rev-vdW-DF2": 0.36, "optB88-vdW": 0.4, "HSE06-D3(BJ)": 0.39, "ωB97M-V": 0.37, "spread": "0.04 eV (10%)"}, "vibrations": "calculated", "log10_prefactor_per_second_at_250_C": 11.6}, "log10_rate_of_the_fastest_reaction_per_site_per_second": {"r²SCAN+rVV10": [0.1, 0.1, 0.0], "rev-vdW-DF2": [-0.7, -0.6, -0.5], "optB88-vdW": [0.3, 0.2, 0.2], "HSE06-D3(BJ)": [-0.7, -0.6, -0.5], "ωB97M-V": [-1.2, -1.0, -0.9], "spread": [1.5, 1.2, 1.1]}, "other_reactions": [{"equation": "AcOH → OAc* + H*, by O–H scission, opening one of the face's Si–O bonds", "notes_on_the_results": {"doubts": ["At 250 °C its product mostly falls back."]}}], "notes_on_the_results": {"doubts": ["The search for poses also met a reacted state (AcOH → C₂H₄O₂(CH₃)*, with what it took from the face in brackets) at about -1.0 eV in r²SCAN+rVV10, below the bound molecule and every product on the surface that is given. No path to it is given, so the molecule may be held more firmly than these values and rates suggest."]}}}, "inhibitor_layers": {"oxidised TiN": {"no_layer": "No layer was built, since by r²SCAN+rVV10 the whole molecule leaves within a second even at 100 °C, and no reaction that was found would leave a lasting product within an hour at 1 kPa and up to 400 °C."}, "SiOCH": {"form": "a layer of C₂H₃O₂ from AcOH, held by O–Si bonds, in place of some of the face's OH (AcOH + OH* → C₂H₃O₂* + H₂O)", "doubts": ["Some of these results are doubtful; see the notes after them."], "molecules_in_the_cell": 1, "molecules_per_nm2": 0.7, "height_Å": 2.2, "bonds_to_the_face": {"O–Si": {"for_each_molecule": 1.0, "mean_Å": 1.66}}, "share_of_the_face_hidden_from_above": 0.12, "widest_opening_from_above_Å": 12.2, "face's_protons_left_in_the_cell": {"O–H": 1}, "energy_of_adding_the_first_eV": {"r²SCAN+rVV10": 0.01, "rev-vdW-DF2": 0.06, "optB88-vdW": -0.03, "HSE06-D3(BJ)": 0.01, "ωB97M-V": -0.04, "spread": "0.10 eV"}, "loss_by_H₂": {"equation": "C₂H₃O₂* + H₂ → AcOH + H*", "top_eV": {"r²SCAN+rVV10": 1.41, "rev-vdW-DF2": 1.36, "optB88-vdW": 1.42, "HSE06-D3(BJ)": 1.37, "ωB97M-V": 1.59, "spread": "0.23 eV (16%)"}, "reaction_energy_with_the_by_product_in_the_gas_eV": {"r²SCAN+rVV10": 1.08, "rev-vdW-DF2": 0.92, "optB88-vdW": 1.07, "HSE06-D3(BJ)": 0.93, "ωB97M-V": 1.06, "spread": "0.16 eV (15%)"}, "vibrations": "calculated", "log10_rate_per_molecule_per_second": {"r²SCAN+rVV10": [-14.5, -11.2, -8.9], "rev-vdW-DF2": [-13.9, -10.6, -8.4], "optB88-vdW": [-14.7, -11.3, -8.9], "HSE06-D3(BJ)": [-14.0, -10.7, -8.5], "ωB97M-V": [-16.7, -12.9, -10.3], "spread": [2.8, 2.3, 1.9]}}, "notes_on_the_results": {"doubts": ["The layer that we call full hides 12% of the face, not counting the face's own groups, and has an opening 12.2 Å wide. Molecules in another form might fill that."]}}}, "precursor_on_a_full_layer": {"SiOCH": {"cell": "1.45 nm², with 114 atoms in the slab and its layer, 1×1 k-points and a cutoff of 540 eV", "whole_molecule": {"shortest_distances_Å": {"its H to the face's O": 2.48}, "height_of_its_Ru_above_the_undisturbed_layer's_highest_heavy_atom_Å": 1.3, "bader_charge_of_the_bound_molecule_e": 0.02, "binding_energy_eV": {"r²SCAN+rVV10": -0.69, "rev-vdW-DF2": -0.62, "optB88-vdW": -0.95, "HSE06-D3(BJ)": -0.8, "ωB97M-V": -0.79, "spread": "0.33 eV (48%)"}, "vibrations": "estimated", "desorption": {"log10_prefactor_per_second_at_250_C": 18.2, "log10_rate_constant_per_second": {"r²SCAN+rVV10": [11.4, 12.7, "at once"], "rev-vdW-DF2": [12.2, "at once", "at once"], "optB88-vdW": [8.3, 10.2, 11.5], "HSE06-D3(BJ)": [10.0, 11.6, 12.7], "ωB97M-V": [10.2, 11.7, 12.8], "spread": [3.9, null, null]}}}, "fastest_reaction_by_r²SCAN+rVV10_at_250_C": {"equation": "O–H* + Ru(EtCp)₂ → O–Ru(EtCp)* + EtCpH", "sort": "exchange of its EtCp with the face's O–H", "lengths_at_its_top_Å": {"O–H, parting": 1.24, "H–C, forming": 1.36, "Ru–O, forming": 2.15}, "barrier_eV": {"r²SCAN+rVV10": 2.41, "rev-vdW-DF2": 2.36, "optB88-vdW": 2.24, "HSE06-D3(BJ)": 2.63, "ωB97M-V": 2.75, "spread": "0.51 eV (21%)"}, "top_eV": {"r²SCAN+rVV10": 1.72, "rev-vdW-DF2": 1.74, "optB88-vdW": 1.29, "HSE06-D3(BJ)": 1.83, "ωB97M-V": 1.96, "spread": "0.67 eV (39%)"}, "reaction_energy_with_the_by_product_in_the_gas_eV": {"r²SCAN+rVV10": 2.5, "rev-vdW-DF2": 2.48, "optB88-vdW": 2.11, "HSE06-D3(BJ)": 2.48, "ωB97M-V": 2.49, "spread": "0.39 eV (16%)"}, "desorption_barrier_of_the_by_product_eV": {"r²SCAN+rVV10": 1.55, "rev-vdW-DF2": 1.48, "optB88-vdW": 1.63, "HSE06-D3(BJ)": 1.36, "ωB97M-V": 1.36, "spread": "0.27 eV (17%)"}, "vibrations": "estimated", "log10_prefactor_per_second_at_250_C": 13.0}, "log10_rate_of_the_fastest_reaction_per_site_per_second": {"r²SCAN+rVV10": [-25.5, -19.9, -16.1], "rev-vdW-DF2": [-25.3, -19.7, -16.0], "optB88-vdW": [-20.8, -16.1, -13.0], "HSE06-D3(BJ)": [-25.3, -19.7, -16.2], "ωB97M-V": [-25.5, -20.2, -16.9], "spread": [4.7, 4.1, 3.9]}}}, "precursor_on_a_layer_with_one_molecule_missing": {"SiOCH": "The cell holds one molecule, so this is the clean surface."}, "comparison": {"about": "These are calculated steps on ideal slabs, and no forecast of whether or where a film grows, even where the methods agree. A rule that we built on such steps called 22 of 50 published cases of selective deposition rightly (44%), where always saying “no selectivity” gets 25. What follows comes from the same states as the rates above. The precursor's uptake is how often an empty site gains it for at least a second. Where the bound molecule stays that long, every collision is assumed to count, less any that a calculated saddle before that state turns back. Otherwise it's the collisions times the chance of its likeliest reaction that leaves its central atom there. It has a range where a product can fall back or carry that atom off, or where the whole molecule, if it ignored its neighbours, would fill most sites but leaves within a second, as the further step that uses that state up takes a second or no time. Where r²SCAN+rVV10 has a by-product leave within that second, its calculated exit is the further step, and gives no range. By our own criterion the inhibitor stays where a lone molecule takes the layer's form within 100 s at 100 Pa, and then can't return to the gas within a second. A form that loses an H to a metal, or an acidic one to a bare metallic nitride's N or a metal's adsorbed O (whose hop to the metal is assumed), stays instead unless it's over 0.2 eV uphill in free energy, with that H adsorbed or gone as H₂ at 0.1 Pa, and always where we lack the H's energy. The layer is then taken to be complete, unless heat removes one of its molecules, or takes one over the top of a scission on a metal (other than a β hydrogen's), within a second, which may only thin it, and the precursor then has no rate. Nor has it where a form that wouldn't last crosses such a top, or loses one of two fragments other than H, sooner than it returns to the gas. Otherwise, where no form stays the surface is taken to be clean, though a few molecules may still break there, and where only another form does, whose layer wasn't calculated, the precursor has no rate. A layer is full by our own cut-off on what a further molecule gains, and a missing molecule's site is as it was before the inhibitor came. Further bonds, cross-links and reactions of a molecule's leftover ligands are left out, and only a few sorts of loss were searched. A form that has given off a by-product is assumed not to return, though on a hydroxylated oxide it might, by taking a neighbouring OH's proton.", "the_inhibitor's_fate": {"oxidised TiN": {"r²SCAN+rVV10": ["reacts too slowly to stay", "reacts too slowly to stay", "reacts too slowly to stay"], "rev-vdW-DF2": ["reacts too slowly to stay", "reacts too slowly to stay", "reacts too slowly to stay"], "optB88-vdW": ["reacts too slowly to stay", "reacts too slowly to stay", "reacts too slowly to stay"]}, "SiOCH": {"note": "These leave out its decomposition, which has no calculated rate.", "r²SCAN+rVV10": ["stays", "stays", "stays"], "rev-vdW-DF2": ["stays", "stays", "stays"], "optB88-vdW": ["stays", "stays", "stays"], "HSE06-D3(BJ)": ["stays", "stays", "stays"], "ωB97M-V": ["stays", "stays", "stays"]}}, "log10_of_the_precursor's_uptake_on_oxidised TiN_over_that_on_SiOCH": {"without the inhibitor": {"r²SCAN+rVV10": ["2.2 to 22.8", 4.3, 2.8], "rev-vdW-DF2": ["1.0 to 4.0", 2.3, 1.3], "optB88-vdW": ["2.2 to 18.1", 3.9, 2.5], "spread": [18.8, 2.0, 1.5]}}, "at_250_C": {"the inhibitor": "By r²SCAN+rVV10, on oxidised TiN the inhibitor reacts too slowly to stay, and on SiOCH it stays. On oxidised TiN that is the result of our closed, ordered layer of O, and a disordered oxide may well take the inhibitor up. On SiOCH the layer that we call full hides only 12% of the face, not counting any groups of the face's own. On SiOCH no rate is given for the layer's loss by heat.", "without the inhibitor": "By r²SCAN+rVV10, on oxidised TiN the precursor is taken up by reacting (O–H* + Ru(EtCp)₂ → O–Ru(EtCp)* + EtCpH), at under 10^-10 s⁻¹. On oxidised TiN part of that reaction's way has no calculated top, so the rate may be too high. On oxidised TiN that reaction may have an easier way than the one that is given, so the rate may be too low. On SiOCH the precursor is taken up by reacting (O–H* + Ru(EtCp)₂ → O–Ru(EtCp)* + EtCpH), at under 10^-10 s⁻¹. On SiOCH part of that reaction's way has no calculated top, so the rate may be too high. Its calculated uptake is at least tenfold faster on oxidised TiN by all 3 methods. It's under 10^-4 s⁻¹ on both by all 3 methods."}}, "run_times": {"about": "Measured hours of all the calculations that this pair draws on, most of which other records share. A card is a GPU.", "programs": ["dft", "dft", "PET-MAD-S 1.6.0", "simple-dftd3 1.7"], "r²SCAN+rVV10": {"core_hours": 864.0, "card_hours": 0.04}, "rev-vdW-DF2": {"core_hours": 38.04}, "optB88-vdW": {"core_hours": 43.42}, "HSE06-D3(BJ)": {"core_hours": 1.26, "card_hours": 0.15}, "ωB97M-V": {"core_hours": 6.27, "card_hours": 0.33}, "searches, and other runs": {"core_hours": 357.87, "card_hours": 0.14}}}